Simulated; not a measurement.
{"formula": "La4CoNi", "space_group": "P2_1/m", "property": "Bader charges", "method": {"name": "r²SCAN, with Bader's analysis of the density", "program": "our DFT code", "known_error": "In our tests on over 100 crystals, our DFT code's and VASP's mean charges of an element differed by 0.01 e in the median, and by about 0.3 e at most, in perchlorates, where our DFT code's match a calculation with all the electrons."}, "notes": ["Sites are numbered by element in the order of the structure's list, and are given only where an element's atoms differ by 0.05 e or more.", "A Bader charge is not an oxidation state: in a salt it's usually smaller, and in an alloy it also counts how the atoms share the space.", "Our own script averages the atoms' charges, and gives any maximum of the density on a bond between two like atoms of a non-metal or metalloid to those atoms.", "Electrons between the atoms, as in an electride, count as an atom's unless the density has a maximum there.", "The remaining notes are on the crystal's structure and ground state.", "r²SCAN puts the magnetic metals Cr, Fe and Co too low in energy beside many of their compounds, so one that has been made can seem unstable, most of all where that element is among its competing phases."], "values": {"mean_charges_e": {"La": 0.68, "Co": -1.35, "Ni": -1.35}, "charges_of_unlike_sites_e": {"La1": 0.53, "La2": 0.51, "La3": 0.84}, "mean_basin_volumes_Å3": {"La": 32.2, "Co": 22.2, "Ni": 24.0}}, "structure": {"cell": {"a": 5.155, "b": 8.647, "c": 7.871, "beta": 94.23}, "sites": [["La", "2e", 0.0171, 0.25, 0.0522], ["La", "2e", 0.9406, 0.25, 0.4879], ["La", "4f", 0.4825, 0.0404, 0.7611], ["Co", "2e", 0.542, 0.25, 0.1217], ["Ni", "2e", 0.4299, 0.25, 0.4264]], "relaxed_in": "r²SCAN", "starting_structure": "a calculated one from the Alexandria database"}, "ground_state": {"method": "r²SCAN", "program": "our DFT code", "energy_above_hull_meV_per_atom": 59, "magnetic_order": "none"}, "run_times": {"this_property": ["Our DFT code, r²SCAN single point with Bader charges (12 atoms, 240 k-points): 28 s on 16 vCPUs (AMD EPYC)."]}}